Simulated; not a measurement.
{"formula": "Fe3Te3O9(TeO3)", "space_group": "P2_1/c", "property": "electric field gradients and quadrupole couplings", "method": {"name": "r²SCAN+U (U = 2.5 eV on Fe)", "program": "dft", "known_error": "In our tests on 74 crystals, none a known magnet or with a U, 83 quadrupole couplings lay typically 10% from the measured ones, but small ones can be far off, and in four salts with nearly degenerate d orbitals Fe's Mössbauer splittings were mostly 1.6 to 3 times too large."}, "notes": ["The gradients are for atoms at rest. Vzz is the tensor's principal value of largest size. A coupling is the size of eQVzz/h, for the isotope's tabulated quadrupole moment Q (Stone, IAEA, INDC(NDS)-0833, 2021). A site's number counts its element's sites in the structure's order.", "Spin–orbit coupling is left out, which can move the gradients at and beside Te. In our tests it moved some heavy elements' by next to nothing, and Bi's in Bi₂Se₃ by over half.", "The gradients are those of the magnetic state, whose order, uneven filling of the orbitals or slight distortion can give a site a gradient or an asymmetry that the structure's symmetry forbids. Where it makes a site's atoms differ, the largest is given. An NQR line leaves out the hyperfine field of that order, which would split it.", "The remaining notes are on the crystal's structure and ground state.", "In our tests on oxides, the gap in r²SCAN with a U missed measured ones by 0.5 eV on average, and was about as often too wide as too narrow.", "r²SCAN+U can choose the wrong magnetic order, or give one to a crystal that really has none."], "caution": "Some of these results are doubtful; see the notes after them.", "structure": {"cell": {"a": 9.196, "b": 7.415, "c": 15.847, "beta": 108.14}, "sites": [["Fe", "4e", 0.0771, 0.1235, 0.096], ["Fe", "4e", 0.173, 0.6328, 0.8024], ["Fe", "4e", 0.1831, 0.1307, 0.8056], ["Te", "4e", 0.0504, 0.622, 0.1354], ["Te", "4e", 0.3191, 0.6275, 0.5096], ["Te", "4e", 0.3347, 0.1418, 0.5322], ["Te", "4e", 0.4826, 0.1096, 0.2539], ["O", "4e", 0.0268, 0.6083, 0.6691], ["O", "4e", 0.0395, 0.1576, 0.6727], ["O", "4e", 0.1167, 0.6113, 0.5098], ["O", "4e", 0.1234, 0.1263, 0.5035], ["O", "4e", 0.1399, 0.1169, 0.3356], ["O", "4e", 0.1743, 0.6178, 0.264], ["O", "4e", 0.3019, 0.6835, 0.9268], ["O", "4e", 0.307, 0.071, 0.9327], ["O", "4e", 0.3211, 0.1692, 0.1134], ["O", "4e", 0.345, 0.5746, 0.7553], ["O", "4e", 0.3792, 0.5525, 0.1179], ["O", "4e", 0.3808, 0.2016, 0.79]], "relaxed_in": "r²SCAN+U (U = 2.5 eV on Fe)", "starting_structure": "a calculated one from the Materials Project"}, "values": {"sites": {"Fe1": {"Vzz_1e21_V_per_m2": 18.7, "asymmetry": 0.17}, "Fe2": {"Vzz_1e21_V_per_m2": -4.2, "asymmetry": 0.13}, "Fe3": {"Vzz_1e21_V_per_m2": 3.31, "asymmetry": 0.93}, "Te1": {"Vzz_1e21_V_per_m2": -39.9, "asymmetry": 0.18}, "Te2": {"Vzz_1e21_V_per_m2": -49.4, "asymmetry": 0.14}, "Te3": {"Vzz_1e21_V_per_m2": -50.6, "asymmetry": 0.21}, "Te4": {"Vzz_1e21_V_per_m2": -53.1, "asymmetry": 0.55}, "O1": {"Vzz_1e21_V_per_m2": 5.37, "asymmetry": 0.05, "Vzz_axis": "towards a neighbouring Te", "isotope": "17O", "quadrupole_coupling_size_MHz": 3.32, "highest_NQR_line_MHz": 0.997}, "O2": {"Vzz_1e21_V_per_m2": 3.84, "asymmetry": 0.14, "Vzz_axis": "towards a neighbouring Te", "isotope": "17O", "quadrupole_coupling_size_MHz": 2.38, "highest_NQR_line_MHz": 0.71}, "O3": {"Vzz_1e21_V_per_m2": 10.3, "asymmetry": 0.38, "Vzz_axis": "towards a neighbouring Te", "isotope": "17O", "quadrupole_coupling_size_MHz": 6.35, "highest_NQR_line_MHz": 1.86}, "O4": {"Vzz_1e21_V_per_m2": 11.2, "asymmetry": 0.26, "Vzz_axis": "towards a neighbouring Te", "isotope": "17O", "quadrupole_coupling_size_MHz": 6.95, "highest_NQR_line_MHz": 2.06}, "O5": {"Vzz_1e21_V_per_m2": 8.74, "asymmetry": 0.79, "Vzz_axis": "towards a neighbouring Te", "isotope": "17O", "quadrupole_coupling_size_MHz": 5.41, "highest_NQR_line_MHz": 1.48}, "O6": {"Vzz_1e21_V_per_m2": -6.42, "asymmetry": 0.82, "Vzz_axis": "at 80° to its shortest bond (to Fe)", "isotope": "17O", "quadrupole_coupling_size_MHz": 3.98, "highest_NQR_line_MHz": 1.08}, "O7": {"Vzz_1e21_V_per_m2": 9.92, "asymmetry": 0.14, "Vzz_axis": "towards a neighbouring Te", "isotope": "17O", "quadrupole_coupling_size_MHz": 6.14, "highest_NQR_line_MHz": 1.83}, "O8": {"Vzz_1e21_V_per_m2": 9.92, "asymmetry": 0.45, "Vzz_axis": "towards a neighbouring Te", "isotope": "17O", "quadrupole_coupling_size_MHz": 6.14, "highest_NQR_line_MHz": 1.78}, "O9": {"Vzz_1e21_V_per_m2": 10.1, "asymmetry": 0.52, "Vzz_axis": "towards a neighbouring Te", "isotope": "17O", "quadrupole_coupling_size_MHz": 6.24, "highest_NQR_line_MHz": 1.79}, "O10": {"Vzz_1e21_V_per_m2": 11.1, "asymmetry": 0.19, "Vzz_axis": "towards a neighbouring Te", "isotope": "17O", "quadrupole_coupling_size_MHz": 6.84, "highest_NQR_line_MHz": 2.04}, "O11": {"Vzz_1e21_V_per_m2": 12.2, "asymmetry": 0.47, "Vzz_axis": "at 14° to its shortest bond (to Te)", "isotope": "17O", "quadrupole_coupling_size_MHz": 7.55, "highest_NQR_line_MHz": 2.18}, "O12": {"Vzz_1e21_V_per_m2": 11.2, "asymmetry": 0.26, "Vzz_axis": "towards a neighbouring Te", "isotope": "17O", "quadrupole_coupling_size_MHz": 6.95, "highest_NQR_line_MHz": 2.06}}}, "ground_state": {"method": "r²SCAN+U", "program": "dft", "energy_above_hull_meV_per_atom": 9, "magnetic_order": "antiferromagnetic"}, "notes_on_the_results": {"notes": ["By Löwdin's projections, O11's p orbital along the axis of Vzz holds 1.46 electrons, and the two across it 1.81 each on average; O12's p orbital along the axis of Vzz holds 1.50 electrons, and the two across it 1.81 each on average; O4's p orbital along the axis of Vzz holds 1.46 electrons, and the two across it 1.79 each on average. These counts move charge from anions to cations, so they compare only between sites with like neighbours, and to about 0.03 electron. In our tests such counts followed large changes of a gradient, but not always those of about 10%.", "Where the asymmetry is near 1, Vzz's sign and axis say little.", "The remaining notes are on the crystal's structure and ground state.", "The electrons with a U may settle in several states, and this is the lowest that a search found in this cell."]}, "run_times": {"this_property": ["r²SCAN+U single point with electric field gradients (76 atoms, 48 k-points, spin-polarised): 15 min on 16 vCPUs (AMD EPYC).", "r²SCAN+U single point (76 atoms, 48 k-points, spin-polarised): 21 min on 16 vCPUs (AMD EPYC).", "Together these used 9.7 vCPU-hours."]}}